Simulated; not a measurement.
{"material": "amorphous Ge₀.₉Zr₀.₁O₂ on monolayer WSe₂", "family": "amorphous insulators on monolayer channels", "design": {"channel": "WSe2", "host": "Ge", "guest": "Zr", "share": 0.1, "nitrogen": 0}, "what": "one cell of amorphous Ge₀.₉Zr₀.₁O₂", "formula": "Zr4Ge34O76", "method": "Quenched from the melt with the learned potential PET-MAD, which also gave the vibrations, and relaxed with its cell in r²SCAN (our DFT code). The gap with vibrations is from one snapshot, so its difference from the gap at rest is noisy. A gap is at Γ. It passes over one filled level for every 20 anions, and up to as many empty ones that are spread over fewer than ten atoms. The optical permittivity is from r²SCAN in VASP.", "check_against_measurements": {"summary": "This method failed its check, against 20 barriers for holes by photoemission on MoS₂ and WS₂ of one or more layers. A change of insulator was 1.31 eV off (root mean square), where 0.5 was allowed and predicting no change gives 1.28. The values were 1.0 eV off, and the worst, one each of TiO₂ and ZnO, 2.5 eV. Three changes of channel on silica were 0.95 eV off, against 0.57. Six conduction edges by internal photoemission were from 0.4 eV too low to 1.4 eV too high. These figures are from before hydrogen was tethered to the anions in the melt. The channel's gap, which the barrier for electrons subtracts, is unchecked, as are the density, the permittivity and the bonds.", "properties": {}}, "caveats": ["By our own rule, a cell is partly crystallised if its cations' strongest Bragg peak is over half a perfect crystal's. Glassy ones have 0.15 to 0.4 of it, and some lie between.", "The hybrid's gaps of these glasses can miss those of real films by about 2 eV either way. Silica's is 9.9 eV against a measured 8.9 (Afanas'ev and Stesmans, 2000)."], "quench_ps": 14.7, "partly_crystallised": false, "density_g_cm3": 3.869, "optical_permittivity_zz": 2.797, "gap_ev": {"r2scan": 3.589, "hse06": 4.744, "dielectric_dependent_pbe0": 6.611, "dielectric_dependent_pbe0_with_vibrations": 6.256}, "cations": {"Ge": {"anions_around": 4.147, "median_bond_angstrom": 1.754}, "Zr": {"anions_around": 6.5, "median_bond_angstrom": 2.142}}, "largest_force_left_ev_angstrom": 0.028, "structure_from_learned_potential": {"lattice_angstrom": [[12.148, 0.0, 0.0], [0.0, 12.148, 0.0], [0.0, 0.0, 12.148]], "sites_fractional": [["Ge", 0.6739, 0.4369, 0.7797], ["O", 0.9272, 0.6197, 0.1601], ["O", 0.9279, 0.8213, 0.4155], ["O", 0.3521, 0.7533, 0.298], ["O", 0.3947, 0.854, 0.0919], ["O", 0.6845, 0.8637, 0.7928], ["Ge", 0.0553, 0.7956, 0.4861], ["Ge", 0.3242, 0.971, 0.1359], ["O", 0.3285, 0.8985, 0.5474], ["Zr", 0.9014, 0.976, 0.3452], ["O", 0.2527, 0.2217, 0.8856], ["O", 0.9235, 0.2797, 0.6169], ["Zr", 0.5539, 0.5893, 0.9285], ["O", 0.0576, 0.882, 0.8011], ["O", 0.3389, 0.2463, 0.672], ["O", 0.5701, 0.2464, 0.6719], ["O", 0.8197, 0.1756, 0.0045], ["Zr", 0.0624, 0.7162, 0.7814], ["O", 0.8041, 0.7312, 0.9557], ["O", 0.0991, 0.2034, 0.5245], ["Ge", 0.7549, 0.5669, 0.5938], ["Ge", 0.0237, 0.3568, 0.2651], ["O", 0.7584, 0.711, 0.2875], ["O", 0.0481, 0.1127, 0.8562], ["Ge", 0.7182, 0.081, 0.9588], ["Ge", 0.3992, 0.4024, 0.1882], ["O", 0.2125, 0.6576, 0.8017], ["O", 0.7353, 0.7022, 0.6345], ["O", 0.9487, 0.04, 0.6692], ["O", 0.5394, 0.6567, 0.3829], ["O", 0.1653, 0.6929, 0.1605], ["O", 0.1903, 0.0401, 0.6807], ["O", 0.4667, 0.2177, 0.0858], ["O", 0.0655, 0.0804, 0.3015], ["Ge", 0.9533, 0.5001, 0.4635], ["Ge", 0.2193, 0.9917, 0.547], ["O", 0.1409, 0.284, 0.3116], ["O", 0.0538, 0.7308, 0.6114], ["O", 0.3117, 0.4396, 0.8064], ["Ge", 0.059, 0.3233, 0.5957], ["Ge", 0.4679, 0.9354, 0.5622], ["O", 0.9486, 0.2578, 0.1749], ["Ge", 0.7177, 0.837, 0.9303], ["O", 0.3678, 0.5179, 0.2702], ["O", 0.209, 0.9146, 0.2028], ["O", 0.5941, 0.1199, 0.2714], ["Ge", 0.064, 0.0135, 0.7508], ["Ge", 0.1294, 0.1832, 0.9486], ["O", 0.2865, 0.3618, 0.1091], ["O", 0.9561, 0.599, 0.8064], ["Ge", 0.4695, 0.1712, 0.2228], ["Ge", 0.1602, 0.4126, 0.0642], ["Ge", 0.2748, 0.5583, 0.882], ["Ge", 0.6474, 0.4553, 0.1344], ["O", 0.1251, 0.3313, 0.7213], ["Ge", 0.4551, 0.1718, 0.7113], ["O", 0.5456, 0.8245, 0.6045], ["O", 0.6593, 0.4707, 0.6397], ["Ge", 0.8387, 0.3045, 0.0645], ["Ge", 0.8948, 0.1408, 0.5829], ["Ge", 0.5267, 0.8093, 0.1203], ["O", 0.0204, 0.7048, 0.9709], ["Ge", 0.0303, 0.7135, 0.1105], ["O", 0.3926, 0.5991, 0.9502], ["O", 0.1703, 0.5232, 0.9773], ["O", 0.585, 0.8868, 0.2232], ["O", 0.1553, 0.7546, 0.3905], ["O", 0.507, 0.439, 0.0991], ["O", 0.43, 0.2961, 0.2833], ["O", 0.5841, 0.0506, 0.0107], ["O", 0.466, 0.1753, 0.8543], ["O", 0.7497, 0.5589, 0.4501], ["O", 0.3775, 0.06, 0.2362], ["O", 0.552, 0.6743, 0.7892], ["O", 0.4647, 0.038, 0.6635], ["O", 0.5927, 0.7884, 0.9939], ["Ge", 0.4388, 0.6422, 0.2792], ["O", 0.8989, 0.031, 0.1846], ["O", 0.6881, 0.5518, 0.0392], ["Zr", 0.8684, 0.5832, 0.9427], ["O", 0.9238, 0.4, 0.3571], ["O", 0.7531, 0.1425, 0.6042], ["O", 0.7517, 0.3156, 0.7905], ["O", 0.8852, 0.4198, 0.0013], ["O", 0.1172, 0.1062, 0.0745], ["O", 0.5161, 0.9808, 0.4353], ["O", 0.5542, 0.4413, 0.8575], ["O", 0.6478, 0.4909, 0.2719], ["O", 0.9754, 0.6203, 0.3887], ["O", 0.2548, 0.0866, 0.4397], ["O", 0.9768, 0.8098, 0.2157], ["O", 0.5153, 0.6694, 0.1576], ["Ge", 0.6076, 0.9856, 0.3254], ["Ge", 0.0098, 0.1149, 0.1687], ["O", 0.3346, 0.0447, 0.0093], ["O", 0.0802, 0.453, 0.1778], ["O", 0.891, 0.5163, 0.5926], ["O", 0.697, 0.0968, 0.8189], ["Ge", 0.2585, 0.3129, 0.7716], ["O", 0.7436, 0.5497, 0.834], ["Ge", 0.9032, 0.7007, 0.2882], ["Ge", 0.6256, 0.7635, 0.7072], ["Ge", 0.698, 0.2013, 0.7215], ["Ge", 0.2149, 0.7805, 0.2635], ["O", 0.7162, 0.3277, 0.1351], ["O", 0.9092, 0.1001, 0.4476], ["O", 0.0932, 0.9373, 0.5011], ["O", 0.0824, 0.3102, 0.9972], ["Ge", 0.671, 0.6115, 0.3449], ["O", 0.7789, 0.9543, 0.9854], ["O", 0.7434, 0.9646, 0.3584], ["Ge", 0.143, 0.1646, 0.394], ["Ge", 0.4579, 0.1184, 0.9821], ["O", 0.0771, 0.4401, 0.5138]]}, "structure_after_r2scan": {"lattice_angstrom": [[12.147, -0.175, -0.073], [-0.175, 12.252, 0.07], [-0.073, 0.07, 11.682]], "sites_fractional": [["Ge", 0.6539, 0.4341, 0.7809], ["O", 0.9291, 0.6199, 0.1578], ["O", 0.9111, 0.8131, 0.4054], ["O", 0.3643, 0.7461, 0.3104], ["O", 0.4241, 0.8661, 0.1049], ["O", 0.6689, 0.8656, 0.781], ["Ge", 0.0413, 0.7731, 0.4717], ["Ge", 0.3438, 0.9733, 0.1486], ["O", 0.3163, 0.8974, 0.5105], ["Zr", 0.9213, 0.9782, 0.3538], ["O", 0.2534, 0.2266, 0.8903], ["O", 0.9356, 0.2826, 0.6435], ["Zr", 0.5434, 0.601, 0.955], ["O", 0.0441, 0.8808, 0.8126], ["O", 0.3367, 0.254, 0.6719], ["O", 0.5578, 0.2147, 0.6359], ["O", 0.8262, 0.1719, 0.9904], ["Zr", 0.0678, 0.7174, 0.7844], ["O", 0.8071, 0.7278, 0.9203], ["O", 0.1274, 0.2315, 0.5487], ["Ge", 0.7539, 0.5612, 0.6265], ["Ge", 0.0059, 0.3625, 0.2673], ["O", 0.7535, 0.698, 0.2778], ["O", 0.0515, 0.1248, 0.827], ["Ge", 0.7227, 0.0772, 0.9422], ["Ge", 0.4018, 0.402, 0.1914], ["O", 0.2193, 0.6609, 0.7996], ["O", 0.7118, 0.6982, 0.6214], ["O", 0.9361, 0.0307, 0.6605], ["O", 0.5495, 0.6337, 0.3941], ["O", 0.1766, 0.6936, 0.1574], ["O", 0.1779, 0.0112, 0.6673], ["O", 0.4812, 0.2202, 0.0884], ["O", 0.0617, 0.0805, 0.2883], ["Ge", 0.9278, 0.5057, 0.4676], ["Ge", 0.2015, 0.9793, 0.5245], ["O", 0.112, 0.2857, 0.3211], ["O", 0.0487, 0.7335, 0.6117], ["O", 0.3305, 0.4454, 0.8183], ["Ge", 0.0643, 0.3429, 0.6069], ["Ge", 0.45, 0.9307, 0.5609], ["O", 0.9341, 0.2576, 0.1708], ["Ge", 0.7233, 0.8355, 0.9163], ["O", 0.3686, 0.5167, 0.2719], ["O", 0.2289, 0.9105, 0.2124], ["O", 0.6127, 0.1296, 0.2843], ["Ge", 0.054, 0.0047, 0.7448], ["Ge", 0.1229, 0.1851, 0.9393], ["O", 0.2847, 0.3581, 0.1149], ["O", 0.9677, 0.5923, 0.8019], ["Ge", 0.487, 0.1769, 0.2328], ["Ge", 0.1582, 0.4082, 0.0668], ["Ge", 0.2763, 0.5608, 0.8847], ["Ge", 0.6542, 0.4497, 0.1293], ["O", 0.137, 0.3706, 0.7328], ["Ge", 0.4406, 0.1629, 0.703], ["O", 0.5058, 0.811, 0.6129], ["O", 0.6395, 0.4661, 0.6341], ["Ge", 0.8356, 0.3012, 0.0518], ["Ge", 0.9032, 0.1525, 0.5912], ["Ge", 0.5524, 0.818, 0.138], ["O", 0.0233, 0.7024, 0.9681], ["Ge", 0.0396, 0.7106, 0.1122], ["O", 0.3833, 0.6089, 0.9715], ["O", 0.1675, 0.5175, 0.9742], ["O", 0.619, 0.893, 0.2433], ["O", 0.1595, 0.7448, 0.3938], ["O", 0.5093, 0.451, 0.1021], ["O", 0.4442, 0.3004, 0.2895], ["O", 0.5924, 0.0521, 0.006], ["O", 0.4722, 0.1786, 0.8488], ["O", 0.7659, 0.5538, 0.4625], ["O", 0.3985, 0.0622, 0.2518], ["O", 0.5538, 0.6694, 0.8029], ["O", 0.4238, 0.0257, 0.6687], ["O", 0.6118, 0.7872, 0.0058], ["Ge", 0.4469, 0.6365, 0.2869], ["O", 0.8838, 0.0266, 0.1905], ["O", 0.6974, 0.5535, 0.0366], ["Zr", 0.8733, 0.582, 0.9341], ["O", 0.9011, 0.4133, 0.3481], ["O", 0.7611, 0.1631, 0.5814], ["O", 0.7143, 0.3061, 0.7945], ["O", 0.8827, 0.4199, 0.9916], ["O", 0.0928, 0.0968, 0.057], ["O", 0.5348, 0.9865, 0.4553], ["O", 0.5546, 0.4539, 0.8797], ["O", 0.6639, 0.4741, 0.2744], ["O", 0.9729, 0.6288, 0.3954], ["O", 0.2235, 0.0909, 0.4337], ["O", 0.9851, 0.8091, 0.2098], ["O", 0.5272, 0.6753, 0.1648], ["Ge", 0.6306, 0.9989, 0.3458], ["Ge", 0.9927, 0.1154, 0.1595], ["O", 0.3435, 0.0466, 0.0164], ["O", 0.0747, 0.4532, 0.1769], ["O", 0.889, 0.513, 0.6122], ["O", 0.7012, 0.0879, 0.7956], ["Ge", 0.2657, 0.3241, 0.7763], ["O", 0.7604, 0.5368, 0.7952], ["Ge", 0.8979, 0.7053, 0.2833], ["Ge", 0.6089, 0.7584, 0.7013], ["Ge", 0.686, 0.1977, 0.7011], ["Ge", 0.229, 0.7752, 0.2692], ["O", 0.7076, 0.3199, 0.1139], ["O", 0.9557, 0.1283, 0.4512], ["O", 0.0727, 0.9233, 0.4721], ["O", 0.0775, 0.3064, 0.9977], ["Ge", 0.68, 0.5941, 0.3514], ["O", 0.7863, 0.9537, 0.9696], ["O", 0.7654, 0.9905, 0.3935], ["Ge", 0.1055, 0.1703, 0.4128], ["Ge", 0.4667, 0.1208, 0.9828], ["O", 0.0585, 0.4485, 0.5064]]}, "run_times": ["r²SCAN and HSE06 on the channel in our DFT code, 2 runs (3 to 12 atoms): 24 to 45 s each on 16 vCPUs (AMD EPYC, Intel Xeon).", "melt, quench and vibrations of the glass with PET-MAD, 6 runs (114 atoms): 2,086 to 2,244 s each on 4 vCPUs (AMD EPYC).", "r²SCAN relaxation of the glass in our DFT code, 6 runs (114 atoms): 181 to 609 s each on 16 vCPUs (AMD EPYC, Intel Xeon).", "levels of the glass in our DFT code, once with HSE06 and twice with dielectric-dependent PBE0, 6 runs (114 atoms): 412 to 1,887 s each on 16 vCPUs (AMD EPYC, Intel Xeon).", "melt and quench of the film with PET-MAD, 16 runs (144 atoms): 1,118 to 3,330 s each on 4 vCPUs (AMD EPYC, Intel Xeon).", "relaxation of the sheet on the film with PET-MAD and D3, 16 runs (180 atoms): 287 to 1,591 s each on 4 vCPUs (AMD EPYC, Intel Xeon).", "r²SCAN+rVV10 relaxation of the stack in our DFT code, 16 runs (180 atoms): 99 to 253 s each on 16 vCPUs (AMD EPYC, Intel Xeon)."]}